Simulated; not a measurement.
{"series": "Exchange of OiPr in M(OiPr)4 with H2O, in the gas", "what_changes": "the central atom, M", "about": "These values are gathered from the members' own records, and the series may have further members that aren't given here. A pair of members is compared in the methods that have both. The methods disagree on it if two put it in opposite orders, each by more than any stated margin, and it's otherwise too close to tell if one is within that margin. Signs are counted likewise. A percentage is null where the mean size is within the margin. Agreement between methods doesn't show that they're right.", "quantities": [{"quantity": "the reaction's enthalpy at 298 K, in kJ/mol", "methods_and_checks": ["Single points, in Gaussian bases, on PBE0-D3(BJ) structures, with shared vibrational and spin–orbit terms. CCSD(T) is in a triple-zeta basis, with MP2's correction to quadruple zeta. A member may never have been made. The check that follows covers only the members that are marked as within it. On 30 measured exchange enthalpies (nearly all the mean, per ligand, of replacing all of a centre's halides, methyls or hydrides with HF or water), ωB97M-V is off by a mean of 5 kJ/mol (11%), and passes the marks that were set beforehand."], "members": [{"member": "Ti(OiPr)4", "ωB97M-V": 15.0, "PBE0-D3(BJ)": 16.8, "r²SCAN-D4": 15.8, "ωB97M(2)": 18.5}, {"member": "Zr(OiPr)4", "note": "In PBE0-D3(BJ), Zr(OH)(OiPr)3 keeps 2 stray imaginary modes, of up to 65i cm⁻¹, which pushing the atoms that way didn't remove.", "ωB97M-V": 10.7, "PBE0-D3(BJ)": 13.3, "r²SCAN-D4": 12.3, "ωB97M(2)": 14.1}, {"member": "Hf(OiPr)4", "ωB97M-V": 10.3, "PBE0-D3(BJ)": 11.9, "r²SCAN-D4": 10.6, "ωB97M(2)": 14.0}, {"member": "V(OiPr)4", "ωB97M-V": 15.8, "PBE0-D3(BJ)": 17.1, "r²SCAN-D4": 16.4, "ωB97M(2)": 20.5}, {"member": "Si(OiPr)4", "ωB97M-V": 9.7, "PBE0-D3(BJ)": 8.1, "r²SCAN-D4": 6.9, "ωB97M(2)": 9.5, "CCSD(T)": 10.7}, {"member": "Ge(OiPr)4", "ωB97M-V": 8.5, "PBE0-D3(BJ)": 6.3, "r²SCAN-D4": 6.0, "ωB97M(2)": 8.9}, {"member": "Sn(OiPr)4", "ωB97M-V": 8.8, "PBE0-D3(BJ)": 6.8, "r²SCAN-D4": 6.2, "ωB97M(2)": 8.4}], "agreement": {"margin": 4.0, "all methods": {"on_each_member's_sign": {"agree": 7, "disagree": 0}, "on_each_pair's_order": {"agree": 8, "disagree": 0, "too_close_to_tell": 13}}, "PBE0-D3(BJ) against ωB97M-V": {"on_each_member's_sign": {"agree": 7, "disagree": 0}, "on_each_pair's_order": {"agree": 8, "disagree": 0, "too_close_to_tell": 13}, "mean_difference": 0.214, "mean_absolute_difference_as_percent_of_the_mean_size": 16.6, "mean_absolute_difference_in_changes_between_members_as_percent_of_their_mean_size": null}, "r²SCAN-D4 against ωB97M-V": {"on_each_member's_sign": {"agree": 7, "disagree": 0}, "on_each_pair's_order": {"agree": 9, "disagree": 0, "too_close_to_tell": 12}, "mean_difference": -0.657, "mean_absolute_difference_as_percent_of_the_mean_size": 14.2, "mean_absolute_difference_in_changes_between_members_as_percent_of_their_mean_size": null}, "ωB97M(2) against ωB97M-V": {"on_each_member's_sign": {"agree": 7, "disagree": 0}, "on_each_pair's_order": {"agree": 10, "disagree": 0, "too_close_to_tell": 11}, "mean_difference": 2.16, "mean_absolute_difference_as_percent_of_the_mean_size": 20.7, "mean_absolute_difference_in_changes_between_members_as_percent_of_their_mean_size": null}}}, {"quantity": "the saddle point's enthalpy over the separate reactants at 298 K, in kJ/mol", "methods_and_checks": ["Single points, in Gaussian bases, on PBE0-D3(BJ) structures, with shared vibrational and spin–orbit terms. CCSD(T) is in a triple-zeta basis, with MP2's correction to quadruple zeta. A member may never have been made. The check that follows covers only the members that are marked as within it. A check on 9 measured activation energies (of β-hydride elimination from alkyls of B, Al and Ga, and of the decay of SiH4, Si2H6 and GeH4) missed its marks, as only 5 gave a saddle in PBE0. With ωB97M-V added for such saddles, 9 of the same cases give one, and ωB97M-V is off by a mean of 10 kJ/mol (6.3%), and most on Si2H6, whose saddle lies under its products. Its changes between like molecules are 83% off, and too few are clear for a verdict. Any complex of the two reactants isn't calculated here. Where a Lewis acid meets a base such as NH3 or H2O, the barrier from their complex can be higher by 100 kJ/mol or more."], "members": [{"member": "Ti(OiPr)4", "note": "In enthalpy the saddle lies below the separate products, so parting those takes more than this barrier.", "ωB97M-V": 13.9, "PBE0-D3(BJ)": 13.1, "r²SCAN-D4": 3.8, "ωB97M(2)": 12.9}, {"member": "Zr(OiPr)4", "note": "The saddle lies below the separate reactants, which first bind to each other. In enthalpy the saddle lies below the separate products, so parting those takes more than this barrier. In PBE0-D3(BJ), Zr(OH)(OiPr)3 keeps 2 stray imaginary modes, of up to 65i cm⁻¹, which pushing the atoms that way didn't remove.", "ωB97M-V": -14.9, "PBE0-D3(BJ)": -15.8, "r²SCAN-D4": -23.5, "ωB97M(2)": -10.7}, {"member": "Hf(OiPr)4", "note": "The saddle lies below the separate reactants, which first bind to each other. In enthalpy the saddle lies below the separate products, so parting those takes more than this barrier.", "ωB97M-V": -17.1, "PBE0-D3(BJ)": -16.7, "r²SCAN-D4": -22.7, "ωB97M(2)": -13.5}, {"member": "V(OiPr)4", "note": "In enthalpy the saddle lies below the separate products, so parting those takes more than this barrier.", "ωB97M-V": 15.5, "PBE0-D3(BJ)": 16.1, "r²SCAN-D4": 5.2, "ωB97M(2)": 15.5}, {"member": "Si(OiPr)4", "ωB97M-V": 86.8, "PBE0-D3(BJ)": 83.5, "r²SCAN-D4": 79.6, "ωB97M(2)": 93.1}, {"member": "Ge(OiPr)4", "ωB97M-V": 53.3, "PBE0-D3(BJ)": 49.4, "r²SCAN-D4": 39.9, "ωB97M(2)": 57.6}, {"member": "Sn(OiPr)4", "note": "The saddle lies below the separate reactants, which first bind to each other. In enthalpy the saddle lies below the separate products, so parting those takes more than this barrier.", "ωB97M-V": -6.2, "PBE0-D3(BJ)": -10.1, "r²SCAN-D4": -21.7, "ωB97M(2)": -7.0}], "agreement": {"margin": 4.0, "all methods": {"on_each_member's_sign": {"agree": 6, "disagree": 0, "too_close_to_tell": 1}, "on_each_pair's_order": {"agree": 17, "disagree": 0, "too_close_to_tell": 4}}, "PBE0-D3(BJ) against ωB97M-V": {"on_each_member's_sign": {"agree": 7, "disagree": 0}, "on_each_pair's_order": {"agree": 19, "disagree": 0, "too_close_to_tell": 2}, "mean_difference": -1.69, "mean_absolute_difference_as_percent_of_the_mean_size": 6.6, "mean_absolute_difference_in_changes_between_members_as_percent_of_their_mean_size": 5.2}, "r²SCAN-D4 against ωB97M-V": {"on_each_member's_sign": {"agree": 6, "disagree": 0, "too_close_to_tell": 1}, "on_each_pair's_order": {"agree": 17, "disagree": 0, "too_close_to_tell": 4}, "mean_difference": -10.1, "mean_absolute_difference_as_percent_of_the_mean_size": 34.0, "mean_absolute_difference_in_changes_between_members_as_percent_of_their_mean_size": 9.3}, "ωB97M(2) against ωB97M-V": {"on_each_member's_sign": {"agree": 7, "disagree": 0}, "on_each_pair's_order": {"agree": 18, "disagree": 0, "too_close_to_tell": 3}, "mean_difference": 2.37, "mean_absolute_difference_as_percent_of_the_mean_size": 9.7, "mean_absolute_difference_in_changes_between_members_as_percent_of_their_mean_size": 7.7}}}]}